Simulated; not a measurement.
{"formula": "NaMn(AsO4)(CO3)", "space_group": "P2_1", "property": "orbital make-up of the electronic states", "method": {"name": "r²SCAN+U (U = 1.7 eV on Mn), with Löwdin's projections of the states", "program": "our DFT code", "known_error": "In our tests on eleven compounds of Cr to Ni, VASP's U, which acts on other orbitals than our DFT code's, gave the d states 1 to 9 points more of the valence edge, in one made the lowest empty state another band's, and moved the d states' centre up by up to 0.4 eV and the anion's p down by up to 0.6 in the five where those were compared, while another choice of orbitals often changes a share by 10 to 60% of itself."}, "notes": ["Our DFT code projects the states on free atoms' orbitals, made orthogonal by Löwdin's method, and our own script averages over energy, so counts and shares are approximate.", "A shell's centre is the mean energy of the middle 80% of its filled states, over all its element's atoms, and its marks are the means around their 10% and 90% points. Its count includes its share of the bonds, so a formally empty shell has one too.", "What a shell has below the lowest energy that is counted, as in the 2s bands of N, O and F, is left out, so its count can be short.", "Energies are from the valence-band top, and states are counted down to −12 eV, or −17 for As 4s. A shell may have gaps between its marks, so its centre is a mean and needn't be a level. Weight in a distant band can pull a mark far out, and the centre too.", "The U lowers the filled states of the shell that it acts on and raises the empty ones, so these figures depend on its size.", "The shares of the highest filled and the lowest empty state are means over any states that are degenerate with them. Those within 0.3 eV can differ, since a flatter band nearby can outweigh that state.", "The rest of the states lies in shells that aren't named, such as most elements' outer s, or in no orbital, as between the atoms. Most metals' empty p shells aren't projected on, so their neighbours' counts and shares take in part of that weight.", "The remaining notes are on the crystal's structure and ground state.", "In our tests on oxides, the gap in r²SCAN with a U missed measured ones by 0.5 eV on average, and was about as often too wide as too narrow.", "r²SCAN+U can choose the wrong magnetic order, or give one to a crystal that really has none."], "caution": "The crystal's structure or ground state is in some doubt; see the notes after the results.", "structure": {"cell": {"a": 5.228, "b": 6.318, "c": 9.127, "beta": 88.89}, "sites": [["Na", "2a", 0.1907, 0, 0.2941], ["Mn", "2a", 0.2289, 0.2163, 0.8374], ["C", "2a", 0.3438, 0.2139, 0.5864], ["As", "2a", 0.2892, 0.722, 0.936], ["O", "2a", 0.1077, 0.2213, 0.6401], ["O", "2a", 0.1186, 0.7301, 0.093], ["O", "2a", 0.2184, 0.5172, 0.8254], ["O", "2a", 0.2201, 0.9227, 0.8227], ["O", "2a", 0.4032, 0.1989, 0.4574], ["O", "2a", 0.3952, 0.2114, 0.0231], ["O", "2a", 0.5051, 0.2217, 0.696]], "relaxed_in": "r²SCAN+U (U = 1.7 eV on Mn)", "starting_structure": "a calculated one from the Materials Project"}, "values": {"filled_shells": {"Mn 3d": {"electrons_per_atom": 4.8, "centre_eV": -3.68, "lower_mark_eV": -6.1, "upper_mark_eV": -1.0}, "C 2p": {"electrons_per_atom": 1.4, "centre_eV": -5.19, "lower_mark_eV": -6.2, "upper_mark_eV": -3.4}, "As 4s": {"electrons_per_atom": 0.5, "centre_eV": -8.77, "lower_mark_eV": -9.1, "upper_mark_eV": -6.4}, "As 4p": {"electrons_per_atom": 1.2, "centre_eV": -4.8, "lower_mark_eV": -6.0, "upper_mark_eV": -2.1}, "O 2p": {"electrons_per_atom": 4.8, "centre_eV": -2.56, "lower_mark_eV": -6.3, "upper_mark_eV": -0.4}}, "shares_within_0.3_eV_of_the_valence_band_top_percent": {"O 2p": 95, "Mn 3d": 3, "the rest": 2}, "shares_within_0.3_eV_of_the_conduction_band_bottom_percent": {"Mn 3d": 47, "O 2p": 44, "As 4p": 1, "As 4s": 1, "the rest": 6}, "shares_of_the_highest_filled_state_percent": {"O 2p": 94, "Mn 3d": 4, "the rest": 2}, "shares_of_the_lowest_empty_state_percent": {"Mn 3d": 53, "O 2p": 31, "As 4s": 4, "As 4p": 2, "the rest": 10}}, "ground_state": {"method": "r²SCAN+U", "program": "our DFT code", "energy_above_hull_meV_per_atom": 23, "magnetic_order": "antiferromagnetic"}, "notes_on_the_results": {"notes": ["The remaining notes are on the crystal's structure and ground state.", "The crystal's relaxation moved far from the starting structure.", "In rougher runs, whose k-points may differ, another magnetic order lies only 1.8 meV per Mn above the one that is given, and has a gap in r²SCAN+U that is about 0.4 eV narrower."]}, "run_times": {"this_property": ["Our DFT code, r²SCAN+U single point with density of states (44 atoms, 45 k-points, 330-point k-mesh for the density of states, spin-polarised): 15 min on 16 vCPUs (Intel Xeon)."]}}